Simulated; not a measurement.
{"series": "A metal's adatom takes a ligand from the terrace and desorbs (the metal and its face: W on W(110); the element that it takes: Cl; the atoms of that element that it already has: 0; its other ligands, which are O atoms: 2)", "what_changes": "the atoms of that element on the cell's terrace", "about": "These values are gathered from the members' own records, and the series may have further members that aren't given here. A pair of members is compared in the methods that have both. The methods disagree on it if two put it in opposite orders, each by more than any stated margin, and it's otherwise too close to tell if one is within that margin. Signs are counted likewise. A percentage is null where the mean size is within the margin. Agreement between methods doesn't show that they're right.", "quantities": [{"quantity": "the barrier to the ligand's uptake, from the lowest earlier minimum, in eV", "methods_and_checks": ["Plane-wave PAW DFT on slabs in the DFT code, with no zero-point terms. A learned potential proposed the structures, r²SCAN+rVV10 converged them, and any other method is a single point on those. This sort of step hasn't been checked against measurements. In a related check of 14 measured bonds of H, O, Cl and I atoms to metals, r²SCAN+rVV10 overbound by a mean 12% (28% in the four with a halogen), where RPBE erred by 5%. RPBE has no dispersion term, so can put a state that dispersion binds, as it does a large adsorbed molecule, far too high. The methods' agreement is therefore also counted without it. Each member's path starts from just one arrangement. So a difference of several tenths of an eV, or as much as a barrier itself, may only reflect the side from which the ligand comes, or a missed path."], "members": [{"member": "1", "note": "Its own record lists a doubt. One of its adsorbed product's ligands still sits in a hollow of the terrace. The barrier counts from before a move of 3.2 Å to the path's start, whose own saddle wasn't located. Its path ends 0.18 eV above the lowest adsorbed product found. ", "r²SCAN+rVV10": 0.96, "rev-vdW-DF2": 0.94, "RPBE": 1.06}, {"member": "4", "note": "Its own record lists a doubt. The barrier counts from before a move of 2.3 Å to the path's start, whose own saddle wasn't located. ", "r²SCAN+rVV10": 0.96, "rev-vdW-DF2": 0.89, "RPBE": 0.97}, {"member": "6", "note": "Its own record lists a doubt. Its path ends 0.48 eV above the lowest adsorbed product found. ", "r²SCAN+rVV10": 0.73, "rev-vdW-DF2": 0.8, "RPBE": 0.83}], "agreement": {"margin": 0.03, "all methods but RPBE": {"on_each_member's_sign": {"agree": 3, "disagree": 0}, "on_each_pair's_order": {"agree": 2, "disagree": 0, "too_close_to_tell": 1}}, "all methods": {"on_each_member's_sign": {"agree": 3, "disagree": 0}, "on_each_pair's_order": {"agree": 2, "disagree": 0, "too_close_to_tell": 1}}, "rev-vdW-DF2 against r²SCAN+rVV10": {"on_each_member's_sign": {"agree": 3, "disagree": 0}, "on_each_pair's_order": {"agree": 2, "disagree": 0, "too_close_to_tell": 1}, "mean_difference": -0.00667, "mean_absolute_difference_as_percent_of_the_mean_size": 6.0, "mean_absolute_difference_in_changes_between_members_as_percent_of_their_mean_size": 60.9}, "RPBE against r²SCAN+rVV10": {"on_each_member's_sign": {"agree": 3, "disagree": 0}, "on_each_pair's_order": {"agree": 2, "disagree": 0, "too_close_to_tell": 1}, "mean_difference": 0.07, "mean_absolute_difference_as_percent_of_the_mean_size": 7.9, "mean_absolute_difference_in_changes_between_members_as_percent_of_their_mean_size": 39.1}}}, {"quantity": "the reaction energy of the ligand's uptake, to the lowest adsorbed product found, in eV", "methods_and_checks": ["Plane-wave PAW DFT on slabs in the DFT code, with no zero-point terms. A learned potential proposed the structures, r²SCAN+rVV10 converged them, and any other method is a single point on those. This sort of step hasn't been checked against measurements. In a related check of 14 measured bonds of H, O, Cl and I atoms to metals, r²SCAN+rVV10 overbound by a mean 12% (28% in the four with a halogen), where RPBE erred by 5%. RPBE has no dispersion term, so can put a state that dispersion binds, as it does a large adsorbed molecule, far too high. The methods' agreement is therefore also counted without it."], "members": [{"member": "1", "note": "Its own record lists a doubt. One of its adsorbed product's ligands still sits in a hollow of the terrace.", "r²SCAN+rVV10": 0.51, "rev-vdW-DF2": 0.54, "RPBE": 0.39}, {"member": "4", "note": "Its own record lists a doubt.", "r²SCAN+rVV10": 0.42, "rev-vdW-DF2": 0.39, "RPBE": 0.06}, {"member": "6", "note": "Its own record lists a doubt.", "r²SCAN+rVV10": -0.42, "rev-vdW-DF2": -0.29, "RPBE": -0.6}], "agreement": {"margin": 0.03, "all methods but RPBE": {"on_each_member's_sign": {"agree": 3, "disagree": 0}, "on_each_pair's_order": {"agree": 3, "disagree": 0}}, "all methods": {"on_each_member's_sign": {"agree": 3, "disagree": 0}, "on_each_pair's_order": {"agree": 3, "disagree": 0}}, "rev-vdW-DF2 against r²SCAN+rVV10": {"on_each_member's_sign": {"agree": 3, "disagree": 0}, "on_each_pair's_order": {"agree": 3, "disagree": 0}, "mean_difference": 0.0433, "mean_absolute_difference_as_percent_of_the_mean_size": 14.1, "mean_absolute_difference_in_changes_between_members_as_percent_of_their_mean_size": 17.2}, "RPBE against r²SCAN+rVV10": {"on_each_member's_sign": {"agree": 3, "disagree": 0}, "on_each_pair's_order": {"agree": 3, "disagree": 0}, "mean_difference": -0.22, "mean_absolute_difference_as_percent_of_the_mean_size": 48.9, "mean_absolute_difference_in_changes_between_members_as_percent_of_their_mean_size": 25.8}}}, {"quantity": "the desorption energy of the lowest adsorbed product found, in eV", "methods_and_checks": ["Plane-wave PAW DFT on slabs in the DFT code, with no zero-point terms. A learned potential proposed the structures, r²SCAN+rVV10 converged them, and any other method is a single point on those. This sort of step hasn't been checked against measurements. In a related check of 14 measured bonds of H, O, Cl and I atoms to metals, r²SCAN+rVV10 overbound by a mean 12% (28% in the four with a halogen), where RPBE erred by 5%. RPBE has no dispersion term, so can put a state that dispersion binds, as it does a large adsorbed molecule, far too high. The methods' agreement is therefore also counted without it."], "members": [{"member": "1", "note": "Its own record lists a doubt. One of its adsorbed product's ligands still sits in a hollow of the terrace.", "r²SCAN+rVV10": 5.75, "rev-vdW-DF2": 5.29, "RPBE": 3.88}, {"member": "4", "note": "Its own record lists a doubt.", "r²SCAN+rVV10": 5.78, "rev-vdW-DF2": 5.38, "RPBE": 4.02}, {"member": "6", "note": "Its own record lists a doubt.", "r²SCAN+rVV10": 5.79, "rev-vdW-DF2": 5.38, "RPBE": 3.92}], "agreement": {"margin": 0.03, "all methods but RPBE": {"on_each_member's_sign": {"agree": 3, "disagree": 0}, "on_each_pair's_order": {"agree": 1, "disagree": 0, "too_close_to_tell": 2}}, "all methods": {"on_each_member's_sign": {"agree": 3, "disagree": 0}, "on_each_pair's_order": {"agree": 1, "disagree": 0, "too_close_to_tell": 2}}, "rev-vdW-DF2 against r²SCAN+rVV10": {"on_each_member's_sign": {"agree": 3, "disagree": 0}, "on_each_pair's_order": {"agree": 1, "disagree": 0, "too_close_to_tell": 2}, "mean_difference": -0.423, "mean_absolute_difference_as_percent_of_the_mean_size": 7.3, "mean_absolute_difference_in_changes_between_members_as_percent_of_their_mean_size": null}, "RPBE against r²SCAN+rVV10": {"on_each_member's_sign": {"agree": 3, "disagree": 0}, "on_each_pair's_order": {"agree": 1, "disagree": 0, "too_close_to_tell": 2}, "mean_difference": -1.83, "mean_absolute_difference_as_percent_of_the_mean_size": 31.8, "mean_absolute_difference_in_changes_between_members_as_percent_of_their_mean_size": null}}}, {"quantity": "the reaction energy, to the product in the gas, in eV", "methods_and_checks": ["Plane-wave PAW DFT on slabs in the DFT code, with no zero-point terms. A learned potential proposed the structures, r²SCAN+rVV10 converged them, and any other method is a single point on those. This sort of step hasn't been checked against measurements. In a related check of 14 measured bonds of H, O, Cl and I atoms to metals, r²SCAN+rVV10 overbound by a mean 12% (28% in the four with a halogen), where RPBE erred by 5%. RPBE has no dispersion term, so can put a state that dispersion binds, as it does a large adsorbed molecule, far too high. The methods' agreement is therefore also counted without it."], "members": [{"member": "1", "note": "Its own record lists a doubt. One of its adsorbed product's ligands still sits in a hollow of the terrace.", "r²SCAN+rVV10": 6.26, "rev-vdW-DF2": 5.83, "RPBE": 4.28}, {"member": "4", "note": "Its own record lists a doubt.", "r²SCAN+rVV10": 6.2, "rev-vdW-DF2": 5.77, "RPBE": 4.08}, {"member": "6", "note": "Its own record lists a doubt.", "r²SCAN+rVV10": 5.37, "rev-vdW-DF2": 5.08, "RPBE": 3.32}], "agreement": {"margin": 0.03, "all methods but RPBE": {"on_each_member's_sign": {"agree": 3, "disagree": 0}, "on_each_pair's_order": {"agree": 3, "disagree": 0}}, "all methods": {"on_each_member's_sign": {"agree": 3, "disagree": 0}, "on_each_pair's_order": {"agree": 3, "disagree": 0}}, "rev-vdW-DF2 against r²SCAN+rVV10": {"on_each_member's_sign": {"agree": 3, "disagree": 0}, "on_each_pair's_order": {"agree": 3, "disagree": 0}, "mean_difference": -0.383, "mean_absolute_difference_as_percent_of_the_mean_size": 6.4, "mean_absolute_difference_in_changes_between_members_as_percent_of_their_mean_size": 15.7}, "RPBE against r²SCAN+rVV10": {"on_each_member's_sign": {"agree": 3, "disagree": 0}, "on_each_pair's_order": {"agree": 3, "disagree": 0}, "mean_difference": -2.05, "mean_absolute_difference_as_percent_of_the_mean_size": 34.5, "mean_absolute_difference_in_changes_between_members_as_percent_of_their_mean_size": 15.7}}}]}